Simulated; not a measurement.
{"material": "amorphous Ga₁₈As₆Te₇₆", "nominal_atomic_percent": {"As": 6.0, "Ga": 18.0, "Te": 76.0}, "how_its_cells_were_made": "A learned potential (a NEP) cooled 6 melts of about 100 atoms (starting temperature 1200 K) at 0.7 K/ps, under 0.3 GPa, and another, PET-MAD, annealed them. VASP, in r²SCAN+rVV10 without spin, then relaxed each glass's atoms and volume at 0 K. The melts were cooled under a load, which was chosen to bring six trial glasses near their measured densities. So fast a quench leaves more disorder than a real glass has, and the composition may really crystallise or unmix.", "cell": "Number 5 of 6. One cell's values scatter about the glass's.", "atoms_in_the_cell": {"As": 6, "Ga": 18, "Te": 76}, "structure": {"method": "A learned potential's quench, last relaxed in r²SCAN+rVV10 by our DFT code.", "cubic_cell_side_angstrom": 15.096, "positions_angstrom": {"As": [[11.6, 8.35, 3.32], [1.02, 15.03, 3.9], [12.43, 2.48, 2.49], [12.6, 12.74, 5.68], [6.58, 11.77, 9.0], [10.86, 2.98, 4.38]], "Ga": [[1.04, 10.23, 13.32], [13.56, 6.6, 7.57], [13.95, 13.49, 10.9], [12.75, 12.3, 14.23], [4.28, 3.83, 4.79], [4.34, 9.92, 1.63], [0.98, 8.99, 9.32], [9.34, 14.01, 4.47], [1.09, 3.04, 1.85], [11.99, 3.78, 9.74], [1.57, 14.71, 8.44], [2.22, 3.51, 13.04], [9.94, 6.55, 8.32], [10.57, 14.72, 0.64], [11.97, 1.08, 12.77], [0.93, 11.8, 1.59], [2.94, 0.86, 5.15], [9.29, 5.31, 2.34]], "Te": [[14.52, 6.39, 12.44], [12.43, 11.45, 10.33], [4.55, 10.15, 8.41], [7.16, 13.46, 5.92], [7.63, 11.95, 1.75], [5.2, 0.25, 8.99], [13.97, 14.49, 13.36], [2.69, 4.97, 2.82], [10.21, 12.69, 14.12], [7.53, 6.54, 0.84], [5.28, 11.91, 13.15], [13.33, 6.59, 2.6], [10.23, 14.94, 11.2], [14.51, 3.13, 3.89], [10.78, 0.73, 5.72], [8.37, 3.9, 11.08], [4.36, 4.48, 9.88], [7.43, 11.38, 11.45], [11.78, 4.77, 1.1], [7.53, 7.8, 8.5], [1.88, 12.56, 3.91], [0.7, 8.14, 14.9], [13.36, 11.86, 1.68], [4.86, 0.23, 14.92], [11.08, 7.9, 14.1], [10.76, 5.87, 10.74], [7.05, 9.3, 4.86], [8.6, 2.91, 3.08], [5.26, 1.5, 4.04], [12.84, 14.69, 2.01], [3.49, 6.24, 0.41], [13.07, 4.07, 7.41], [7.04, 0.07, 13.18], [10.33, 9.29, 1.14], [13.5, 10.27, 12.78], [0.41, 7.17, 5.89], [2.4, 7.43, 7.76], [2.42, 1.92, 9.46], [7.33, 7.36, 11.27], [0.17, 3.82, 14.63], [0.7, 11.21, 7.84], [8.71, 10.38, 8.24], [9.81, 2.14, 9.45], [2.54, 9.65, 11.29], [1.74, 9.31, 2.18], [1.42, 13.04, 10.43], [11.52, 8.24, 7.17], [4.81, 10.68, 5.69], [1.67, 5.19, 11.06], [4.57, 6.96, 11.26], [5.22, 2.6, 1.15], [4.93, 12.31, 2.61], [2.51, 1.03, 12.09], [6.04, 2.15, 11.51], [5.47, 7.92, 3.06], [1.99, 12.4, 14.41], [13.82, 7.78, 10.0], [4.7, 4.29, 13.89], [6.7, 4.4, 7.84], [8.27, 14.64, 2.12], [1.83, 0.56, 1.5], [12.79, 0.14, 9.15], [9.16, 5.75, 13.89], [2.25, 3.12, 6.3], [11.25, 12.98, 7.97], [5.16, 9.36, 14.3], [14.63, 0.15, 6.97], [5.72, 5.78, 5.63], [10.52, 11.68, 4.43], [3.61, 14.02, 6.9], [9.8, 6.81, 4.42], [9.4, 4.34, 7.0], [10.44, 2.02, 14.64], [13.92, 10.41, 5.94], [7.48, 0.61, 7.43], [13.62, 2.5, 11.27]]}}, "density": {"method": "The volume that VASP's r²SCAN+rVV10 gave after the learned potential's quench.", "known_error": "It was about 4% under the measured density in 32 chalcogenide glasses and films.", "g_per_cm3": 5.5}, "thermal_conductivity": {"method": "Calculated by the harmonic theory of Allen and Feldman, in r²SCAN+rVV10 without spin, by our plane-wave PAW DFT code. That relaxed the cell's atoms again at its volume, to 0.003 eV/Å, and found its force constants by perturbation theory, at 420 eV and Γ. They were interpolated to 4×4×4 wavevectors. The long-ranged forces of the Born charges are left out in this cell, where the filled and empty levels at that k-point, which may be a defect's, lie within 0.5 eV, and the levels there are smeared by 0.05 eV. A mode's diffusivity sums its couplings to the others by the heat flux, and we gave that sum's delta function a Gaussian's standard deviation of 0.27 meV, which is four spacings of the lower half of the modes. The modes have Bose–Einstein statistics, and the structure is frozen at every temperature. Anharmonicity, the long free paths of sound waves, any electrons' heat and a film's interfaces are left out.", "known_error": "It usually reads low, and it failed its check on changes. For about 35 chalcogenide glasses and films at room temperature, it gave a median of about 0.75 of the measured value, and 0.6 to 1.15 for eight in ten. Most bulk selenides read about 0.7, as did Ge₂Sb₂Te₅, the best-measured film, while one laboratory's films and two Te-rich glasses mostly read high. It followed the changes among bulk Ge–Ga–Se glasses, but among like tellurides it did worse than assuming none. Other temperatures are unchecked, and many such glasses soften or crystallise below 600 K.", "at_300_k_w_per_m_k": 0.127, "along_x_y_and_z_at_300_k_w_per_m_k": [0.119, 0.127, 0.134], "by_temperature_w_per_m_k": {"100 K": 0.12, "150 K": 0.124, "200 K": 0.126, "250 K": 0.126, "300 K": 0.127, "400 K": 0.127, "500 K": 0.127, "600 K": 0.128}}, "run_times": ["r²SCAN+rVV10 relaxation, perturbation theory and Allen–Feldman sums in our DFT code (100 atoms): 4,937 s on 16 vCPUs (AMD EPYC)."]}